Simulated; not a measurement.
{"formula": "LiAm(CN2)2", "space_group": "P2_1/m", "property": "orbital make-up of the electronic states", "method": {"name": "r²SCAN, with Löwdin's projections of the states", "program": "our DFT code", "known_error": "In our tests on 61 crystals, our DFT code and VASP agreed within 0.05 eV on a centre and 1 point on a share nine times in ten, but another choice of orbitals often changes a share by 10 to 60% of itself, and typically moves a centre by 0.1 eV, or by 0.3 for an early metal's d and 0.7 for a metal's p."}, "notes": ["Our DFT code projects the states on free atoms' orbitals, made orthogonal by Löwdin's method, and our own script averages over energy, so counts and shares are approximate.", "A shell's centre is the mean energy of the middle 80% of its filled states, over all its element's atoms, and its marks are the means around their 10% and 90% points. Its count includes its share of the bonds, so a formally empty shell has one too.", "What a shell has below the lowest energy that is counted, as in the 2s bands of N, O and F, is left out, so its count can be short.", "Energies are from the valence-band top, and states are counted down to −12 eV. A shell may have gaps between its marks, so its centre is a mean and needn't be a level. Weight in a distant band can pull a mark far out, and the centre too.", "In reality the 5f states of Am are much changed by spin–orbit coupling and by correlation, which are left out, so their figures are only a rough guide.", "The shares of the highest filled and the lowest empty state are means over any states that are degenerate with them. Those within 0.3 eV can differ, since a flatter band nearby can outweigh that state.", "The rest of the states lies in shells that aren't named, such as most elements' outer s, or in no orbital, as between the atoms. Most metals' empty p shells aren't projected on, so their neighbours' counts and shares take in part of that weight.", "The d shell of Am is wide enough to take in part of the neighbours' states, so its weight in the filled states can be too high.", "The remaining notes are on the crystal's structure and ground state.", "Nearly all the compounds of Am from which the hull is built are copies of like elements' compounds, so a missing competing phase is likelier than usual.", "A partly filled 5f shell has several states in r²SCAN, and a calculation can end in one that is up to 0.1 eV per atom above the lowest, with another gap and another ranking of the magnetic orders. In our tests against measurement, r²SCAN bound trivalent americium too weakly, by about 0.8 eV for each Am atom, and tetravalent by 0.4. So it can make americium divalent where it really isn't.", "The ground state's moments on americium are the spins alone, without the orbital moments that spin–orbit coupling brings. In trivalent americium, the usual kind, the orbital moment cancels the spin, so americium may really have no moment.", "r²SCAN puts the filled 5f levels of americium too high and the empty ones too low, so the real gap may be much wider than r²SCAN's.", "With spin–orbit coupling a gap in r²SCAN is usually too narrow, so it needn't be nearer the real one than the gap without.", "r²SCAN can choose the wrong magnetic order, or give one to a crystal that really has none."], "caution": "The crystal's structure or ground state is in some doubt; see the notes after the results.", "values": {"filled_shells": {"Am 6d": {"electrons_per_atom": 1.3, "centre_eV": -4.99, "lower_mark_eV": -7.4, "upper_mark_eV": -1.6}, "Am 5f": {"electrons_per_atom": 6.2, "centre_eV": -0.98, "lower_mark_eV": -2.2, "upper_mark_eV": -0.4}, "C 2p": {"electrons_per_atom": 1.9, "centre_eV": -5.73, "lower_mark_eV": -6.8, "upper_mark_eV": -4.8}, "N 2p": {"electrons_per_atom": 3.9, "centre_eV": -4.16, "lower_mark_eV": -7.0, "upper_mark_eV": -1.5}}, "shares_within_0.3_eV_of_the_valence_band_top_percent": {"Am 5f": 68, "N 2p": 28, "Am 6d": 2, "C 2p": 1, "the rest": 2}, "shares_within_0.3_eV_of_the_conduction_band_bottom_percent": {"Am 5f": 86, "N 2p": 9, "Am 6d": 2, "C 2p": 2, "the rest": 1}, "shares_of_the_highest_filled_state_percent": {"Am 5f": 59, "N 2p": 36, "Am 6d": 2, "the rest": 2}, "shares_of_the_lowest_empty_state_percent": {"Am 5f": 94, "C 2p": 2, "N 2p": 2, "Am 6d": 1, "the rest": 1}, "other_spins_edge_below_the_valence_band_top_eV": 1.03, "other_spins_edge_above_the_conduction_band_bottom_eV": 2.55, "top_and_bottom_have_opposite_spins": false}, "structure": {"cell": {"a": 5.447, "b": 3.605, "c": 10.027, "beta": 100.8}, "sites": [["Li", "2e", 0.0824, 0.25, 0.3513], ["Am", "2e", 0.5289, 0.25, 0.8081], ["C", "2e", 0.7151, 0.25, 0.4707], ["C", "2e", 0.9193, 0.25, 0.1091], ["N", "2e", 0.1441, 0.25, 0.1546], ["N", "2e", 0.6924, 0.25, 0.0682], ["N", "2e", 0.6972, 0.25, 0.3454], ["N", "2e", 0.746, 0.25, 0.5939]], "relaxed_in": "r²SCAN", "starting_structure": "a guess, made by putting other elements into another crystal's structure, with its cell estimated from like compounds, by learned potentials and a fit to DFT's volumes"}, "ground_state": {"method": "r²SCAN", "program": "our DFT code", "energy_above_hull_meV_per_atom": 14, "magnetic_order": "ferromagnetic", "kind_of_order_is_decided_in_this_method": false}, "notes_on_the_results": {"notes": ["The remaining notes are on the crystal's structure and ground state.", "The magnetic order is undecided, since the lowest states are too close to rank with confidence.", "The gap depends on the order: in r²SCAN and on the same k-points, another state, with opposed spins and no net moment, has a gap that is 0.14 eV wider."]}, "run_times": {"this_property": ["Our DFT code, r²SCAN single point with density of states (16 atoms, 144 k-points, 990-point k-mesh for the density of states, spin-polarised): 75 s on 16 vCPUs (Intel Xeon)."]}}